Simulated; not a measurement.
{"fragment": "CH3C(O)2CHC(CH2)O", "formula": "C5H6O3", "face": "Ir(100)", "about": "Part of a network of reactions for the thermal atomic layer deposition of Ir on itself. The slab was cut from the crystal at rev-vdW-DF2's lattice (a = 3.859 Å), and is 7.7 Å thick, with its lowest 60% of atoms held. In rev-vdW-DF2 its surface energy is 22% above that of the lowest face that was tried, (111). In rev-vdW-DF2's tests of this slab with Cl, CO and an adatom, a finer k-mesh than the energies' moved an energy of adsorption by up to 0.009 eV (0.5%), a wider cell (where the site was the same) by 0.02 eV (0.9%), and more held layers by 0.06 eV (3.3%), where the percentages are of those energies' mean size. This face is as it was cut. A real clean Ir(100) takes on a denser, nearly hexagonal top layer, which many adsorbates undo, and which wasn't calculated.", "method": "Plane-wave PAW DFT. rev-vdW-DF2 made the structures and vibrations, from starts that learned potentials proposed, and r²SCAN+rVV10, optB88-vdW and RPBE are single points on those structures. optB88-vdW is close kin to rev-vdW-DF2, so their agreement shows little, and RPBE has no dispersion, so it binds large fragments too weakly. A star marks what is adsorbed. Each fragment is alone in its cell on a clean face, where a film that grows is crowded and rough. Energies are electronic, with no zero-point energy unless they say so. The slab is Ir80, with its lowest 48 atoms held, in a cell of 1.19 nm² by 25 Å, with a dipole correction. Its k-mesh is 2×2 shifted for structures and 3×3 shifted for energies, which are extrapolated from a Gaussian smearing of 0.2 eV. Each energy had a search for lower electronic states. rev-vdW-DF2's also tested for a magnet, and the other methods have spin only where it found one. Free molecules and solids were relaxed in rev-vdW-DF2 too, in cells and meshes of their own, and each method has one cutoff for them and the slab. Atoms count as bonded within 1.22 times the sum of their covalent radii plus 0.1 Å, and hollows of different stacking aren't told apart. Wavenumbers are with the slab held still, so by the reduced mass the stretch of a bond to one of its atoms is too low, by up to about half where that atom is much the lighter.", "search": "The learned potential PET-MAD relaxed 112 starts, which were made by docking it at random sites. It then tried 96 changes to the lowest. Another learned potential relaxed 144 more starts. DFT relaxed 2 of the proposed structures.", "known_errors": ["Against 9 binding energies of H, O and small molecules on Ru, Rh and Ir, derived from measurements, the mean absolute error was 0.33 eV (29% of the mean size) in rev-vdW-DF2, 0.49 (43%) in r²SCAN+rVV10, 0.33 (29%) in optB88-vdW and 0.29 (25%) in RPBE. In rev-vdW-DF2, all of them were too strong. RPBE's error is mostly that of NH₃ and two alkanes, which it binds too weakly or not at all. In rev-vdW-DF2, 7 differences between them of over 0.2 eV (0.61 on average) were 25% off, and 100% had the right sign. So rev-vdW-DF2 missed our pass mark (0.2 eV and 25%, with differences under 50% off and 85% right in sign). Trends between faces are barely tested. No measured case had a halogen, a precursor or a large ligand, or was on Mo or a compound.", "A random 75 early fragments were searched again, about three times as hard and from another seed. In rev-vdW-DF2 that found a state over 0.1 eV lower (3% of a mean formation energy) in 6 of them, by at most 0.8 eV. The larger ones among them had had about 50 to 65 starts on PET-MAD, where later ones have 112."], "first_starts_that_became_something_else_on_PET-MAD": {"CH3C(O)CHC(CH2)O* + O*": 17, "cyclo[C(O)CH(C(CH3)(O)2)CH2]*": 4, "CH3C(O)CC(CH2)O* + H* + O*": 3, "CH3C(O)CH(O)C(CH2)O*": 2, "others": 6}, "formation_energy_eV": {"reaction": "5 CH4(g) + 3 H2O(g) → CH3C(O)2CHC(CH2)O* + 10 H2(g)", "rev-vdW-DF2": 4.17, "r²SCAN+rVV10": 4.42, "optB88-vdW": 4.07, "RPBE": 7.18, "range": "3.11 eV, 63% of their mean size (0.35 eV without RPBE)", "signs": "agree"}, "in_rev-vdW-DF2": {"bonded": "C to 1 Ir (×2); O to 2 Ir (×2); O to 1 Ir", "bonds_to_the_slab_Å": {"C1–Ir(s)": [2.15], "O5–Ir(s)": [2.18, 2.21], "C6–Ir(s)": [2.1], "O13–Ir(s)": [2.09, 2.1], "O14–Ir(s)": [2.0]}, "own_bonds_Å": {"C1–C4": 1.45, "C4–O5": 1.34, "C4–C6": 1.46, "C6–C8": 1.55, "C8–C9": 1.52, "C8–O13": 1.48, "C8–O14": 1.38}, "bader_charge_e": -1.29, "bader_charges_e": {"C1": -0.1, "C4": 0.56, "O5": -1.01, "C6": -0.11, "C8": 0.93, "C9": 0.04, "O13": -0.89, "O14": -0.95}, "work_function_eV": {"clean": 5.81, "with_it": 5.04}, "d_band_centre_of_the_bonded_atoms_when_clean_eV": -2.02, "largest_move_of_a_slab_atom_Å": 0.13, "wavenumbers_cm-1": "142 152 175 214 226 239 275 310 347 383 404 434 504 527 556 576 632 646 668 747 817 878 910 923 970 996 1034 1098 1122 1167 1247 1327 1345 1408 1422 1430 2955 3000 3005 3039 3042 3078", "structure_Å": "C1 0.00 0.00 2.17; H2 -0.96 -0.13 2.67; H3 0.59 0.84 2.55; C4 0.77 -1.22 1.97; O5 2.07 -1.08 1.68; C6 0.18 -2.55 2.06; H7 -0.77 -2.56 2.62; C8 0.96 -3.85 2.36; C9 1.35 -3.97 3.83; H10 1.90 -4.91 3.98; H11 0.46 -3.97 4.46; H12 2.00 -3.12 4.11; O13 2.23 -3.90 1.61; O14 0.16 -4.93 2.02; Ir(s) -0.30 0.30 0.07; Ir(s) 2.52 -2.49 0.08; Ir(s) 2.50 0.36 0.06; Ir(s) -0.31 -2.46 0.02; Ir(s) 2.51 -5.29 0.07; Ir(s) -0.29 -5.20 0.09"}, "run_times": ["a search for a fragment's poses with the learned potential PET-MAD (94 atoms): 717 s on 16 vCPUs (Intel Xeon).", "relaxations with a learned potential, and not DFT (94 atoms): 25 s on one shared H100.", "rev-vdW-DF2 relaxation of a slab, 3 runs (80 to 94 atoms): 58 to 249 s each on 16 vCPUs (AMD EPYC, Intel Xeon).", "rev-vdW-DF2 single point on a slab, with a search for lower electronic states, 3 runs (80 to 94 atoms): 29 to 660 s each on 16 vCPUs (AMD EPYC, Intel Xeon).", "r²SCAN+rVV10 single point on a slab, with a search for lower electronic states, 2 runs (80 to 94 atoms): 193 to 436 s each on 16 vCPUs (AMD EPYC, Intel Xeon).", "optB88-vdW single point on a slab, with a search for lower electronic states, 2 runs (80 to 94 atoms): 49 to 80 s each on 16 vCPUs (AMD EPYC).", "RPBE single point on a slab, with a search for lower electronic states, 2 runs (80 to 94 atoms): 56 to 66 s each on 16 vCPUs (AMD EPYC).", "rev-vdW-DF2 force constants of an adsorbate by finite differences in the DFT code, 3 runs (94 atoms): 705 to 2,617 s each on 16 vCPUs (AMD EPYC, Intel Xeon)."]}